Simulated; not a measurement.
{"material": "amorphous B₀.₆Sm₀.₄O₁.₅ on monolayer WSe₂", "family": "amorphous insulators on monolayer channels", "design": {"channel": "WSe2", "host": "B", "guest": "Sm", "share": 0.4, "nitrogen": 0}, "what": "one periodic stack of amorphous B₀.₆Sm₀.₄O₁.₅ and monolayer WSe₂, with two interfaces", "formula": "Sm22W12B32H8O85Se24", "method": "A stack is periodic, with one perfect trigonal prismatic sheet of 12 formula units between the two faces of a film of the insulator. The film was melted and quenched alone by the learned potential PET-MAD, with every mass set to 25 u, and four hydrogens on each face, which extra anions balance (two H₂O in an oxide). Restraints kept it within 21 Å, the anions apart, and each hydrogen on an anion near its face. That potential, with D3's dispersion, laid the sheet on the film and set the stack's height. Then r²SCAN+rVV10 relaxed its atoms for up to about eight steps at Γ, and r²SCAN at one other k-point lined up the sheet and the film's middle by the potentials at their atoms. The insulator's edges are medians over 6 cells of the glass alone, which PET-MAD quenched and r²SCAN relaxed. They are from PBE0 with 1/ε∞ of exact exchange, in one snapshot of PET-MAD's zero-point and 300 K vibrations. The sheet is cut from the 2H crystal, as r²SCAN+rVV10 relaxes that. Its edges are the free sheet's in HSE06, each moved as spin–orbit coupling moves r²SCAN's. The code is our DFT code, but for the crystal, the spin–orbit shifts and the glass's ε∞, which are VASP's.", "check_against_measurements": {"summary": "This method failed its check, against 20 barriers for holes by photoemission on MoS₂ and WS₂ of one or more layers. A change of insulator was 1.31 eV off (root mean square), where 0.5 was allowed and predicting no change gives 1.28. The values were 1.0 eV off, and the worst, one each of TiO₂ and ZnO, 2.5 eV. Three changes of channel on silica were 0.95 eV off, against 0.57. Six conduction edges by internal photoemission were from 0.4 eV too low to 1.4 eV too high. These figures are from before hydrogen was tethered to the anions in the melt. The channel's gap, which the barrier for electrons subtracts, is unchecked, as are the density, the permittivity and the bonds.", "properties": {}}, "known_limit": "Where our DFT code holds a lanthanide's 4f shell in the core, it uses pslibrary's PAW files with an added f projector. That projector was set by agreement with VASP, so a repeat in VASP isn't wholly independent.", "caveats": ["The barriers rest on the dipoles of the film's faces, which the potential and the assumed amount of hydrogen set, and the standard errors leave that out. The potential feels no long-range field, and nothing keeps a film unpolarised. So a stack's barriers are for the film's middle, between faces whose own can differ by 2 eV. An insulator that is grown on a sheet may meet it quite differently, and its screening of the sheet's gap isn't included.", "A stack has a gap if r²SCAN gives it over 0.3 eV at its one k-point. The others are averaged in, and the mean is unsound if they are the majority.", "The learned potential treated Sm as Y. DFT has Sm with its 4f shell in the core, so the edges leave out any 4f levels.", "By our own rule, a cell is partly crystallised if its cations' strongest Bragg peak is over half a perfect crystal's. Glassy ones have 0.15 to 0.4 of it, and some lie between.", "The hybrid's gaps of these glasses can miss those of real films by about 2 eV either way. Silica's is 9.9 eV against a measured 8.9 (Afanas'ev and Stesmans, 2000).", "The quick quench leaves defects in some films, such as molecules of water, or silicon with under four anions."], "this_stack": {"electron_barrier_ev": 2.097, "hole_barrier_ev": 3.383, "r2scan_gap_at_one_k_point_ev": 2.271}, "mean_of_all_stacks": {"electron_barrier_ev": 2.225, "hole_barrier_ev": 3.255, "percent_with_a_gap": 100.0}, "partly_crystallised": false, "strongest_bragg_peak_of_the_cations": 0.156, "closest_pair_across_without_hydrogen": {"atoms": "Se–O", "angstrom": 2.93}, "hydrogens_on_no_anion": 0, "oxygens_with_two_or_more_hydrogens": 1, "quench_ps": 15.3, "structure_from_learned_potential": {"lattice_angstrom": [[11.424, 0.0, 0.0], [-5.712, 9.894, 0.0], [0.0, 0.0, 26.016]], "sites_fractional": [["W", 0.1507, 0.6616, 0.0469], ["Se", 0.8183, 0.3296, 0.9847], ["Se", 0.8176, 0.3271, 0.1116], ["W", 0.3175, 0.9948, 0.0469], ["Se", 0.9838, 0.6615, 0.9835], ["Se", 0.9856, 0.6623, 0.1116], ["W", 0.1515, 0.1619, 0.047], ["Se", 0.8184, 0.8281, 0.9834], ["Se", 0.8184, 0.829, 0.1112], ["W", 0.318, 0.4946, 0.0465], ["Se", 0.9851, 0.1621, 0.983], ["Se", 0.9846, 0.1615, 0.1113], ["W", 0.4841, 0.8273, 0.0461], ["Se", 0.1505, 0.4946, 0.9828], ["Se", 0.1519, 0.4954, 0.1109], ["W", 0.4847, 0.3296, 0.0476], ["Se", 0.1511, 0.9948, 0.983], ["Se", 0.1519, 0.9955, 0.111], ["W", 0.652, 0.6616, 0.0475], ["Se", 0.3187, 0.3284, 0.9829], ["Se", 0.3173, 0.3287, 0.1111], ["W", 0.8191, 0.9953, 0.0471], ["Se", 0.486, 0.6609, 0.983], ["Se", 0.4839, 0.6617, 0.1104], ["W", 0.6514, 0.1617, 0.0472], ["Se", 0.3172, 0.8276, 0.9826], ["Se", 0.3189, 0.8285, 0.1105], ["W", 0.8181, 0.4959, 0.048], ["Se", 0.4851, 0.1637, 0.9838], ["Se", 0.4846, 0.1614, 0.1111], ["W", 0.9849, 0.8283, 0.0474], ["Se", 0.652, 0.4958, 0.9838], ["Se", 0.6512, 0.4951, 0.1119], ["W", 0.985, 0.3281, 0.0475], ["Se", 0.653, 0.9955, 0.9832], ["Se", 0.6496, 0.9933, 0.1093], ["B", 0.8446, 0.0995, 0.6411], ["B", 0.4528, 0.5929, 0.8582], ["O", 0.3345, 0.9827, 0.4289], ["O", 0.0074, 0.036, 0.4373], ["Sm", 0.6027, 0.1417, 0.4062], ["B", 0.3092, 0.6667, 0.7333], ["Sm", 0.8738, 0.584, 0.8066], ["O", 0.6421, 0.8599, 0.3357], ["B", 0.1407, 0.6652, 0.4876], ["O", 0.4455, 0.7804, 0.7222], ["B", 0.2643, 0.5727, 0.5388], ["Sm", 0.1306, 0.4971, 0.8342], ["O", 0.0867, 0.62, 0.3223], ["O", 0.4706, 0.0624, 0.6465], ["O", 0.432, 0.177, 0.3447], ["O", 0.9447, 0.4456, 0.649], ["O", 0.8403, 0.6661, 0.4579], ["O", 0.9317, 0.0902, 0.3657], ["B", 0.0617, 0.2229, 0.7915], ["O", 0.9961, 0.4976, 0.7772], ["O", 0.6689, 0.6564, 0.585], ["O", 0.5116, 0.6104, 0.7189], ["B", 0.0022, 0.7681, 0.7116], ["Sm", 0.8927, 0.9531, 0.7178], ["O", 0.0351, 0.0935, 0.7791], ["Sm", 0.1981, 0.4595, 0.4209], ["O", 0.9594, 0.627, 0.6026], ["O", 0.5136, 0.418, 0.3559], ["B", 0.826, 0.1765, 0.247], ["O", 0.985, 0.2365, 0.4405], ["O", 0.0373, 0.8081, 0.8157], ["O", 0.6698, 0.4328, 0.8563], ["O", 0.4681, 0.1734, 0.4766], ["B", 0.7899, 0.7806, 0.5929], ["O", 0.7253, 0.0528, 0.6183], ["Sm", 0.681, 0.6808, 0.4995], ["O", 0.6396, 0.838, 0.212], ["B", 0.3297, 0.0582, 0.4679], ["O", 0.0336, 0.261, 0.8377], ["O", 0.5879, 0.9673, 0.4517], ["B", 0.2332, 0.8504, 0.6934], ["Sm", 0.2577, 0.8064, 0.3759], ["B", 0.8803, 0.5144, 0.6286], ["B", 0.6288, 0.5265, 0.8476], ["O", 0.2855, 0.4997, 0.5028], ["O", 0.849, 0.3015, 0.2474], ["O", 0.8865, 0.1295, 0.2831], ["O", 0.5458, 0.3133, 0.7228], ["O", 0.5413, 0.7234, 0.8367], ["O", 0.1822, 0.6324, 0.5334], ["O", 0.8186, 0.8204, 0.6432], ["B", 0.5578, 0.9121, 0.323], ["O", 0.0337, 0.7742, 0.4053], ["O", 0.8713, 0.6749, 0.7224], ["O", 0.7403, 0.0747, 0.2133], ["O", 0.4279, 0.1812, 0.7984], ["B", 0.2918, 0.0939, 0.3436], ["O", 0.0487, 0.707, 0.492], ["Sm", 0.3046, 0.4104, 0.7039], ["O", 0.2401, 0.5773, 0.6959], ["O", 0.1583, 0.2048, 0.5697], ["O", 0.7226, 0.3675, 0.3818], ["O", 0.6679, 0.8128, 0.425], ["O", 0.5896, 0.0486, 0.7807], ["O", 0.3252, 0.3689, 0.4098], ["Sm", 0.6185, 0.2148, 0.8369], ["B", 0.0914, 0.2155, 0.6117], ["O", 0.7767, 0.1726, 0.3527], ["B", 0.504, 0.3105, 0.3273], ["B", 0.8706, 0.1859, 0.4779], ["O", 0.6951, 0.2439, 0.691], ["Sm", 0.5526, 0.2789, 0.6275], ["O", 0.5966, 0.2086, 0.5531], ["O", 0.5984, 0.815, 0.5085], ["O", 0.5617, 0.9434, 0.2715], ["O", 0.5176, 0.021, 0.8815], ["O", 0.052, 0.9056, 0.7152], ["B", 0.9766, 0.7175, 0.4516], ["O", 0.0665, 0.4138, 0.3512], ["O", 0.1014, 0.7356, 0.6981], ["B", 0.5464, 0.7418, 0.7232], ["O", 0.1868, 0.6472, 0.4427], ["B", 0.5132, 0.2358, 0.5244], ["B", 0.4285, 0.2445, 0.7543], ["B", 0.1475, 0.5508, 0.3384], ["Sm", 0.6049, 0.0198, 0.7], ["O", 0.4574, 0.4167, 0.6438], ["O", 0.7708, 0.2127, 0.4719], ["O", 0.9599, 0.1101, 0.6181], ["O", 0.7131, 0.6414, 0.8215], ["B", 0.8612, 0.1343, 0.3338], ["B", 0.4593, 0.4333, 0.4042], ["B", 0.6107, 0.866, 0.46], ["O", 0.8332, 0.2648, 0.8662], ["O", 0.872, 0.101, 0.5141], ["Sm", 0.6419, 0.0383, 0.5374], ["O", 0.2587, 0.8796, 0.8413], ["O", 0.8074, 0.5562, 0.303], ["Sm", 0.3474, 0.4023, 0.5731], ["O", 0.116, 0.3276, 0.755], ["B", 0.1255, 0.7782, 0.842], ["Sm", 0.9333, 0.3502, 0.7214], ["O", 0.439, 0.9171, 0.5746], ["Sm", 0.1451, 0.6233, 0.624], ["O", 0.2123, 0.1512, 0.3556], ["O", 0.5643, 0.3317, 0.2811], ["O", 0.0725, 0.6506, 0.8621], ["O", 0.2793, 0.6629, 0.7829], ["O", 0.2795, 0.8468, 0.6435], ["O", 0.7951, 0.7876, 0.3598], ["O", 0.5017, 0.5039, 0.864], ["B", 0.663, 0.3027, 0.7292], ["O", 0.2789, 0.6144, 0.3564], ["O", 0.6725, 0.8501, 0.7254], ["O", 0.328, 0.563, 0.8705], ["O", 0.8616, 0.8425, 0.5494], ["O", 0.1586, 0.3244, 0.6417], ["O", 0.312, 0.2335, 0.7372], ["Sm", 0.7383, 0.5607, 0.3833], ["B", 0.4007, 0.947, 0.6178], ["O", 0.7427, 0.3519, 0.7704], ["O", 0.2183, 0.9617, 0.3316], ["Sm", 0.0343, 0.0298, 0.5211], ["O", 0.7435, 0.467, 0.6384], ["Sm", 0.8742, 0.3999, 0.3212], ["B", 0.6482, 0.9516, 0.2334], ["O", 0.3017, 0.5726, 0.5882], ["O", 0.558, 0.5228, 0.4362], ["O", 0.8519, 0.1202, 0.6945], ["O", 0.2245, 0.0437, 0.4958], ["Sm", 0.0188, 0.9348, 0.3653], ["Sm", 0.6743, 0.602, 0.6686], ["O", 0.3024, 0.9323, 0.7314], ["Sm", 0.4397, 0.8649, 0.8183], ["B", 0.7007, 0.8227, 0.3726], ["O", 0.4729, 0.3189, 0.5466], ["B", 0.9743, 0.1236, 0.416], ["Sm", 0.1982, 0.0096, 0.7824], ["O", 0.481, 0.9345, 0.3556], ["H", 0.2569, 0.2399, 0.3749], ["H", 0.8708, 0.6319, 0.2828], ["H", 0.5728, 0.758, 0.2293], ["H", 0.6352, 0.4251, 0.2758], ["H", 0.9115, 0.2464, 0.8528], ["H", 0.4454, 0.9987, 0.9055], ["H", 0.8397, 0.2664, 0.9033], ["H", 0.6261, 0.7214, 0.8273]]}, "structure_after_r2scan": {"lattice_angstrom": [[11.424, 0.0, 0.0], [-5.712, 9.894, 0.0], [0.0, 0.0, 26.016]], "sites_fractional": [["W", 0.1156, 0.6667, 0.0468], ["Se", 0.7806, 0.334, 0.9844], ["Se", 0.7829, 0.3339, 0.112], ["W", 0.283, 0.0006, 0.0473], ["Se", 0.9486, 0.6674, 0.983], ["Se", 0.9506, 0.6675, 0.1118], ["W", 0.1173, 0.168, 0.0475], ["Se", 0.7832, 0.8345, 0.984], ["Se", 0.7851, 0.8339, 0.1126], ["W", 0.283, 0.5003, 0.0468], ["Se", 0.9492, 0.1657, 0.9838], ["Se", 0.9516, 0.169, 0.1124], ["W", 0.4499, 0.8339, 0.0477], ["Se", 0.1157, 0.4995, 0.9824], ["Se", 0.1164, 0.5006, 0.1111], ["W", 0.45, 0.3351, 0.0477], ["Se", 0.1164, 0.0008, 0.9831], ["Se", 0.1171, 0.0011, 0.1116], ["W", 0.6172, 0.6679, 0.0484], ["Se", 0.2837, 0.334, 0.9827], ["Se", 0.2832, 0.335, 0.1116], ["W", 0.7845, 0.0007, 0.0491], ["Se", 0.4521, 0.6685, 0.9837], ["Se", 0.4479, 0.6659, 0.1116], ["W", 0.6156, 0.1664, 0.048], ["Se", 0.2833, 0.8333, 0.9832], ["Se", 0.2821, 0.8333, 0.1114], ["W", 0.7829, 0.5017, 0.0479], ["Se", 0.4502, 0.1689, 0.9837], ["Se", 0.449, 0.1672, 0.1118], ["W", 0.9503, 0.834, 0.0476], ["Se", 0.6169, 0.5024, 0.9837], ["Se", 0.6165, 0.5007, 0.1124], ["W", 0.9495, 0.3334, 0.0476], ["Se", 0.62, 0.0003, 0.9848], ["Se", 0.6151, 0.0002, 0.1121], ["B", 0.8255, 0.0546, 0.6448], ["B", 0.4713, 0.5989, 0.8544], ["O", 0.3105, 0.0002, 0.4306], ["O", 0.0276, 0.0474, 0.4419], ["Sm", 0.6331, 0.1615, 0.4042], ["B", 0.292, 0.648, 0.7392], ["Sm", 0.8829, 0.5705, 0.8054], ["O", 0.6651, 0.8811, 0.3348], ["B", 0.1602, 0.672, 0.4889], ["O", 0.4314, 0.754, 0.7275], ["B", 0.278, 0.5692, 0.5387], ["Sm", 0.1312, 0.4826, 0.8427], ["O", 0.1108, 0.6367, 0.3175], ["O", 0.4764, 0.048, 0.6342], ["O", 0.4575, 0.1884, 0.3409], ["O", 0.9327, 0.4388, 0.653], ["O", 0.8567, 0.6734, 0.4637], ["O", 0.9617, 0.1085, 0.3686], ["B", 0.0679, 0.205, 0.801], ["O", 0.9978, 0.4702, 0.7808], ["O", 0.6641, 0.6574, 0.5965], ["O", 0.4795, 0.5729, 0.7225], ["B", 0.0223, 0.7766, 0.7107], ["Sm", 0.8857, 0.9201, 0.733], ["O", 0.0441, 0.0768, 0.7889], ["Sm", 0.2168, 0.4689, 0.418], ["O", 0.9589, 0.6199, 0.6028], ["O", 0.5354, 0.4281, 0.3508], ["B", 0.8473, 0.1632, 0.2453], ["O", 0.0035, 0.2474, 0.4439], ["O", 0.0381, 0.8021, 0.8158], ["O", 0.676, 0.4324, 0.8541], ["O", 0.4863, 0.1954, 0.47], ["B", 0.7906, 0.7762, 0.6015], ["O", 0.7054, 0.0067, 0.622], ["Sm", 0.6794, 0.6547, 0.5082], ["O", 0.6132, 0.817, 0.2099], ["B", 0.3402, 0.0895, 0.4692], ["O", 0.0408, 0.2406, 0.8476], ["O", 0.6106, 0.9713, 0.4502], ["B", 0.2515, 0.847, 0.6902], ["Sm", 0.2764, 0.82, 0.3757], ["B", 0.8768, 0.5123, 0.631], ["B", 0.6247, 0.5113, 0.8367], ["O", 0.3176, 0.5181, 0.4996], ["O", 0.8636, 0.2853, 0.2399], ["O", 0.9175, 0.134, 0.2838], ["O", 0.5586, 0.3246, 0.7226], ["O", 0.5692, 0.7249, 0.8331], ["O", 0.1916, 0.6242, 0.5335], ["O", 0.8326, 0.8186, 0.6504], ["B", 0.5759, 0.9269, 0.3224], ["O", 0.0341, 0.7626, 0.4047], ["O", 0.8919, 0.6861, 0.724], ["O", 0.7626, 0.0495, 0.2159], ["O", 0.4502, 0.1825, 0.7966], ["B", 0.3171, 0.1084, 0.3385], ["O", 0.0717, 0.7193, 0.4935], ["Sm", 0.2856, 0.3838, 0.699], ["O", 0.2227, 0.556, 0.7025], ["O", 0.1483, 0.2198, 0.5793], ["O", 0.7531, 0.3855, 0.3768], ["O", 0.6877, 0.817, 0.4217], ["O", 0.5995, 0.0285, 0.7872], ["O", 0.3464, 0.3746, 0.4057], ["Sm", 0.6336, 0.2084, 0.8414], ["B", 0.0607, 0.2109, 0.6176], ["O", 0.8056, 0.1863, 0.3499], ["B", 0.5318, 0.3221, 0.3238], ["B", 0.8862, 0.1959, 0.4797], ["O", 0.6811, 0.2229, 0.6906], ["Sm", 0.5548, 0.2728, 0.6256], ["O", 0.6021, 0.2115, 0.5476], ["O", 0.6137, 0.8109, 0.5057], ["O", 0.5689, 0.9464, 0.2707], ["O", 0.502, 0.0183, 0.8873], ["O", 0.0728, 0.9136, 0.7132], ["B", 0.9902, 0.7201, 0.4542], ["O", 0.0883, 0.4272, 0.344], ["O", 0.1173, 0.7389, 0.6976], ["B", 0.5232, 0.7064, 0.7257], ["O", 0.2087, 0.6602, 0.4435], ["B", 0.5461, 0.2645, 0.516], ["B", 0.4431, 0.2484, 0.7544], ["B", 0.1692, 0.5653, 0.3338], ["Sm", 0.5817, 0.9904, 0.7022], ["O", 0.4309, 0.3797, 0.637], ["O", 0.7896, 0.2264, 0.4725], ["O", 0.9431, 0.0863, 0.6174], ["O", 0.6942, 0.6068, 0.7994], ["B", 0.8919, 0.1475, 0.3337], ["B", 0.481, 0.4403, 0.3993], ["B", 0.6312, 0.8668, 0.4578], ["O", 0.8657, 0.2878, 0.8724], ["O", 0.8828, 0.1088, 0.5158], ["Sm", 0.6413, 0.0297, 0.5384], ["O", 0.2573, 0.8745, 0.8453], ["O", 0.826, 0.5755, 0.2956], ["Sm", 0.3556, 0.3835, 0.5597], ["O", 0.1187, 0.3061, 0.7635], ["B", 0.1243, 0.773, 0.8442], ["Sm", 0.9381, 0.3235, 0.7203], ["O", 0.4212, 0.8949, 0.563], ["Sm", 0.1405, 0.5997, 0.6251], ["O", 0.239, 0.1687, 0.348], ["O", 0.5991, 0.3433, 0.2789], ["O", 0.071, 0.6452, 0.8644], ["O", 0.2606, 0.6593, 0.7873], ["O", 0.2919, 0.8304, 0.6409], ["O", 0.8207, 0.8097, 0.3552], ["O", 0.5045, 0.4981, 0.8574], ["B", 0.6659, 0.2954, 0.7282], ["O", 0.2994, 0.628, 0.3535], ["O", 0.6545, 0.8021, 0.7235], ["O", 0.3552, 0.5907, 0.8689], ["O", 0.8596, 0.8316, 0.5565], ["O", 0.0896, 0.3093, 0.6519], ["O", 0.3215, 0.2269, 0.7388], ["Sm", 0.7705, 0.5852, 0.3813], ["B", 0.3999, 0.9295, 0.6088], ["O", 0.7479, 0.3374, 0.7687], ["O", 0.2435, 0.9755, 0.3273], ["Sm", 0.0333, 0.0289, 0.5302], ["O", 0.7421, 0.4682, 0.6414], ["Sm", 0.8941, 0.4122, 0.3096], ["B", 0.6499, 0.9382, 0.2331], ["O", 0.2999, 0.5464, 0.5882], ["O", 0.5769, 0.5277, 0.4319], ["O", 0.8371, 0.0778, 0.6979], ["O", 0.2588, 0.0973, 0.5057], ["Sm", 0.0465, 0.9499, 0.3668], ["Sm", 0.6761, 0.6003, 0.6821], ["O", 0.3297, 0.9333, 0.726], ["Sm", 0.4406, 0.8443, 0.8286], ["B", 0.7233, 0.8389, 0.37], ["O", 0.5399, 0.3757, 0.5332], ["B", 0.9962, 0.1351, 0.4197], ["Sm", 0.2159, 0.0091, 0.7842], ["O", 0.5032, 0.9537, 0.3562], ["H", 0.2834, 0.2564, 0.3682], ["H", 0.8756, 0.653, 0.2738], ["H", 0.5293, 0.7453, 0.2233], ["H", 0.6627, 0.4393, 0.2728], ["H", 0.9308, 0.2472, 0.8624], ["H", 0.4165, 0.9973, 0.9026], ["H", 0.8616, 0.288, 0.9098], ["H", 0.6383, 0.7069, 0.8163]]}, "definitions": "The barrier for holes is the channel's valence edge less the insulator's, and that for electrons is the insulator's conduction edge less the channel's. By our own rule, the glass's valence edge passes over one filled level for every 20 anions, which in oxides usually puts it 0.2 to 0.7 eV under the highest, and with nitrogen can put it further. Its conduction edge passes over up to as many empty levels that are spread over fewer than ten atoms.", "run_times": ["r²SCAN and HSE06 on the channel in our DFT code, 2 runs (3 to 12 atoms): 24 to 45 s each on 16 vCPUs (AMD EPYC, Intel Xeon).", "melt, quench and vibrations of the glass with PET-MAD, 6 runs (115 atoms): 2,542 to 2,805 s each on 4 vCPUs (AMD EPYC).", "r²SCAN relaxation of the glass in our DFT code, 6 runs (115 atoms): 253 to 701 s each on 16 vCPUs (AMD EPYC, Intel Xeon).", "levels of the glass in our DFT code, once with HSE06 and twice with dielectric-dependent PBE0, 6 runs (115 atoms): 222 to 507 s each on 16 vCPUs (AMD EPYC, Intel Xeon).", "melt and quench of the film with PET-MAD, 16 runs (147 atoms): 1,626 to 2,981 s each on 4 vCPUs (AMD EPYC).", "relaxation of the sheet on the film with PET-MAD and D3, 16 runs (183 atoms): 457 to 768 s each on 4 vCPUs (AMD EPYC).", "r²SCAN+rVV10 relaxation of the stack in our DFT code, 16 runs (183 atoms): 88 to 187 s each on 16 vCPUs (AMD EPYC, Intel Xeon)."]}